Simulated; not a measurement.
{"formula": "La3Tl", "space_group": "Pm-3m", "property": "relaxed structure and formation energy", "method": {"name": "r²SCAN", "program": "our DFT code", "known_error": "On alloys and other crystals with few anions or none in our tests, it missed measured formation enthalpies by 0.05 eV per atom and volumes by 1.5% on average. Its competing phases and elements may have used one too. Put on one zero, their energies agreed within 0.13 meV per atom in nine of ten, but about one magnetic run in fifty ended in another state."}, "notes": ["A learned potential took the relaxation's first steps, and DFT finished it. No distortion of lower symmetry was looked for, except any that an order of spins or orbitals brings, so the crystal may be unstable against one.", "The values with spin–orbit coupling rest on a further run, with no atom moved and the spins started along c. All the others leave it out. In our tests on six compounds, our DFT code and VASP differed by 0.01 eV per atom on average in the coupling's effect on the formation energy.", "The hull is built from a list of measured and predicted phases of these elements, in the same method. Most of those were relaxed by a learned potential and then loosely by DFT, which in a few left the potential's cell as it was.", "Without spin–orbit coupling, which lowers free atoms of Tl, Pb, Bi and Po, the cohesive energy is too high.", "The states at the Fermi level are averaged over about 0.1 eV.", "The formation energy is relative to double hcp La and hcp Tl."], "caution": "Some of these results are doubtful; see the notes after them.", "structure": {"cell": {"a": 5.077}, "sites": [["La", "3c", 0, 0.5, 0.5], ["Tl", "1a", 0, 0, 0]], "relaxed_in": "r²SCAN", "before_relaxation": {"source": "a measured one from the Crystallography Open Database", "space_group": "Pm-3m", "cell": {"a": 5.06}, "sites": [["La", "3c", 0, 0.5, 0.5], ["Tl", "1a", 0, 0, 0]]}}, "values": {"formation_energy_eV_per_atom": -0.318, "energy_above_hull_meV_per_atom": 3, "cohesive_energy_eV_per_atom": 3.79, "band_gap_eV": 0.0, "states_at_fermi_level_per_eV_per_atom": 1.13, "unenhanced_sommerfeld_coefficient_mJ_per_K2_per_mol_of_atoms": 2.67, "density_g_per_cm3": 7.88, "volume_Å3_per_atom": 32.72, "magnetic_order": "ferromagnetic", "kind_of_order_is_decided_in_this_method": false, "net_moment_μB_per_formula_unit": 1.06, "formation_energy_with_spin_orbit_eV_per_atom": -0.342, "band_gap_with_spin_orbit_eV": 0.0, "states_at_fermi_level_with_spin_orbit_per_eV_per_atom": 1.12, "dimensions_of_bonding": 3, "is_polar": false, "nearest_neighbours_Å": {"La–La": 3.59, "La–Tl": 3.59}, "neighbours": {"La": "8 La at 3.59 Å and 4 Tl at 3.59 Å [cuboctahedron]", "Tl": "12 La at 3.59 Å [cuboctahedron]"}, "lowest_mixture_of_other_formulas": [{"formula": "La5Tl3", "space_group": "I4/mcm", "share_of_atoms": 0.667, "formation_energy_eV_per_atom": -0.482, "structure_is_from": "the Materials Project"}, {"formula": "La", "share_of_atoms": 0.333}], "energy_above_that_mixture_meV_per_atom": 3}, "measured": ["Measured at an unlisted temperature: a = 5.060 Å (Doklady Akademii Nauk SSSR 241, 828, 1978; COD 1522573). The relaxed volume is 1.0% larger.", "Measured: band gap 0 eV (L1_2, AuCu3 type, a metal, no gap).", "Measured: volume 33.75 Å³/atom (diffraction).", "Measured: volume 32.39 Å³/atom (diffraction)."], "notes_on_the_results": {"notes": ["Another structure of this formula, one built by analogy with a form of La₃Al, in space group P6_3/mmc, lies 5 meV per atom above the crystal, which counts as a tie, and has nearly the same volume.", "The relaxed crystal is itself among the listed phases, one from the Materials Project, and the Materials Project or the COD lists a sample in its space group.", "The magnetic order is undecided, since the lowest states are too close to rank with confidence. DFT often gives a metal weak moments that the real one lacks, so this one's may not be real."]}, "run_times": {"relaxation_and_ground_state": ["Our DFT code, r²SCAN single point, 7 runs: from 5 s (4 atoms, 256 k-points, light settings) to 25 s (8 atoms, 128 k-points, spin-polarised, light settings) on 4 vCPUs, summing to 96 s.", "Our DFT code, r²SCAN single point (8 atoms, 1,024 k-points, spin-polarised): 36 s on 16 vCPUs (AMD EPYC).", "Our DFT code, r²SCAN relaxation, 3 runs (4 atoms, spin-polarised): from 12 s (500 k-points, 3 steps) to 48 s (13×13×13 k-mesh, 4 steps) on 4 vCPUs (Intel Xeon 6975P-C), summing to 90 s.", "Our DFT code, r²SCAN single point with band energies (4 atoms, 2,048 k-points, bands at 78 k-points, spin-polarised): 47 s on 4 vCPUs (Intel Xeon Platinum 8375C).", "Our DFT code, r²SCAN single point with density of states (4 atoms, 1,024 k-points, spin-polarised): 19 s on 4 vCPUs (Intel Xeon 6975P-C).", "Our DFT code, r²SCAN+SOC single point with density of states (4 atoms, 1,024 k-points): 7.4 min on 4 vCPUs (Intel Xeon Platinum 8488C).", "Together these used 56 vCPU-minutes."]}}